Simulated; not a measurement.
{"formula": "NiSb2O6", "space_group": "P4_2/mnm", "property": "vacancy", "of": {"defect": "O vacancy", "site": ["O", "4f", 0.3097, 0.3097, 0], "charge": 0}, "method": {"name": "r²SCAN+U (U = 2.4 eV on Ni) supercell, relaxed in a fixed cell", "program": "dft", "known_error": ""}, "notes": ["It is in an antiferromagnetic supercell of 108 atoms that repeats every 10.4 Å.", "With a U, the energy of elemental O has a shift that is fitted to measured formation enthalpies.", "In the compound the chemical potential of O is at most its element's, and wherever it is lower, the vacancy costs less by as much.", "Only the neutral defect was calculated, though in a crystal with a gap a charged one may cost less.", "An element's sites are numbered in the order in which the structure lists them.", "The values leave out spin–orbit coupling.", "The remaining notes are on the crystal's structure and ground state.", "In our tests on oxides of divalent Mn or Ni, the gap in r²SCAN with a U was mostly too narrow, by up to 1.8 eV.", "r²SCAN+U can choose the wrong magnetic order, or give one to a crystal that really has none."], "caution": "Some of these results are doubtful; see the notes after them.", "values": {"formation_energy_with_its_atom_put_in_its_element_eV": 4.06, "element_as": "O₂'s fitted energy", "change_of_net_moment_muB": 0.0}, "structure": {"cell": {"a": 4.661, "c": 9.256}, "sites": [["Ni", "2a", 0, 0, 0], ["Sb", "4e", 0, 0, 0.3323], ["O", "4f", 0.3097, 0.3097, 0], ["O", "8j", 0.302, 0.302, 0.3284]], "relaxed_in": "r²SCAN+U (U = 2.4 eV on Ni)", "starting_structure": "a calculated one from the Materials Project"}, "ground_state": {"method": "r²SCAN+U", "program": "dft", "energy_above_hull_meV_per_atom": 0, "magnetic_order": "antiferromagnetic"}, "notes_on_the_results": {"notes": ["Of the sites that DFT relaxed, the cheapest is O1.", "Relaxing moves the nearest atoms: 2 Sb by 0.05 Å inwards; 1 Ni by 0.10 Å outwards.", "The crystal's gap in r²SCAN+U is 1.94 eV, and the vacancy leaves 2.0 electrons in it, about 0.9 eV above the valence band (from 0.6 to 1.0 eV in this cell).", "Taken as a simple anion's, the vacancy frees two electrons. A U can hold them on single atoms, so relaxations were started with them on chosen atoms, and with none chosen. In the lowest, no single atom with a U takes up much of them. Every start ended in that state. Other placements may be lower.", "A learned potential (PET-OMat) gave DFT its first guesses, and found no other low minimum by pushing the atoms around this vacancy. Also relaxed: another O1, at the same energy (its largest move is Ni's 0.10 Å and its highest filled level lies about 1.0 eV above the valence band); O2, at the same energy (its largest move is Sb's 0.20 Å and its highest filled level lies about 0.8 eV above the valence band); another O2, at the same energy (its largest move is Sb's 0.19 Å and its highest filled level lies about 0.8 eV above the valence band)."]}, "run_times": {"this_property": ["The learned potential PET-OMat, relaxations of a supercell with a vacancy (107 atoms, 4 defect positions): 2.5 min on 16 vCPUs (AMD EPYC).", "r²SCAN+U relaxation in a fixed cell, 19 runs (8 k-points, spin-polarised): from 1.7 min (107 atoms, 4 steps) to 3.7 min (107 atoms, 8 steps) on 16 vCPUs (AMD EPYC), summing to 51 min.", "r²SCAN+U single point (36 atoms, 24 k-points, spin-polarised): 60 s on 4 vCPUs (AMD EPYC).", "r²SCAN+U single point, 5 runs (spin-polarised): from 26 s (36 atoms, 36 k-points) to 1.9 min (107 atoms, 12 k-points) on 16 vCPUs (AMD EPYC), summing to 7.8 min.", "Together these used 16 vCPU-hours.", "Its runs, timed or not, include those on the perfect crystal, but not any shared ones behind its element's energy."]}}